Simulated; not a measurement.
{"formula": "Sc3ZrTi", "space_group": "Amm2", "property": "orbital make-up of the electronic states", "method": {"name": "r²SCAN, with Löwdin's projections of the states", "program": "our DFT code", "known_error": "In our tests on 61 crystals, our DFT code and VASP agreed within 0.05 eV on a centre and 1 point on a share nine times in ten, but another choice of orbitals often changes a share by 10 to 60% of itself, and typically moves a centre by 0.1 eV, or by 0.3 for an early metal's d and 0.7 for a metal's p."}, "notes": ["Our DFT code projects the states on free atoms' orbitals, made orthogonal by Löwdin's method, and our own script averages over energy, so counts and shares are approximate.", "A shell's centre is the mean energy of the middle 80% of its filled states, over all its element's atoms, and its marks are the means around their 10% and 90% points. Its count includes its share of the bonds, so a formally empty shell has one too.", "Energies are from the Fermi level, and states are counted down to −17 eV. A shell may have gaps between its marks, so its centre is a mean and needn't be a level. Weight in a distant band can pull a mark far out, and the centre too.", "Densities of states are of both spins, and are converged to about 5%, except beside narrow peaks and in dips. Those at the Fermi level are averaged over about 0.1 eV, so beside a steep edge they take in its tail.", "The rest of the states lies in shells that aren't named, such as most elements' outer s, or in no orbital, as between the atoms. Most metals' empty p shells aren't projected on, so their neighbours' counts and shares take in part of that weight.", "The d shell of Sc is wide enough to take in part of the neighbours' states, so its weight in the filled states and at the Fermi level can be too high.", "The remaining notes are on the crystal's structure and ground state.", "r²SCAN can give a metal moments that are too large, or that the real one lacks, and can choose the wrong order."], "structure": {"cell": {"a": 3.136, "b": 4.963, "c": 14.738}, "sites": [["Sc", "2a", 0, 0, 0], ["Sc", "2a", 0, 0, 0.207], ["Sc", "2b", 0.5, 0, 0.3934], ["Zr", "2b", 0.5, 0, 0.6224], ["Ti", "2a", 0, 0, 0.8009]], "relaxed_in": "r²SCAN", "starting_structure": "a calculated one from the Alexandria database"}, "values": {"filled_shells": {"Sc 3d": {"electrons_per_atom": 1.9, "centre_eV": -1.01, "lower_mark_eV": -2.2, "upper_mark_eV": -0.2}, "Zr 4d": {"electrons_per_atom": 3.2, "centre_eV": -1.24, "lower_mark_eV": -2.3, "upper_mark_eV": -0.4}, "Ti 3d": {"electrons_per_atom": 2.9, "centre_eV": -0.94, "lower_mark_eV": -1.9, "upper_mark_eV": -0.3}}, "states_at_the_fermi_level_per_eV_per_atom": 0.87, "mean_states_per_eV_per_atom_in_ranges_from_the_fermi_level": {"−1.5 to 0 eV": 1.29, "−0.3 to 0 eV": 0.99, "0 to 0.3 eV": 1.03, "0 to 1.5 eV": 1.49}, "shares_at_the_fermi_level_percent": {"Sc 3d": 49, "Ti 3d": 17, "Zr 4d": 17, "the rest": 17}, "states_at_the_fermi_level_per_eV_per_atom_of_its_element": {"Sc 3d": 0.71, "Zr 4d": 0.73, "Ti 3d": 0.75}}, "ground_state": {"method": "r²SCAN", "program": "our DFT code", "energy_above_hull_meV_per_atom": 78, "magnetic_order": "ferrimagnetic"}, "notes_on_the_results": {"notes": ["Within 1.5 eV of the Fermi level the density of states, per eV and atom and averaged over about 0.1 eV, is highest (2.18) at the upper end of that range. Within 1.5 eV of the Fermi level it is lowest (0.87) at the Fermi level."]}, "run_times": {"this_property": ["Our DFT code, r²SCAN single point with density of states (5 atoms, 704 k-points, 4,116-point k-mesh for the density of states, spin-polarised): 2.3 min on 16 vCPUs (Intel Xeon)."]}}